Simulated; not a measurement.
{"formula": "Ca8Ir2Au", "space_group": "Cm", "property": "Mössbauer parameters", "of": {"nucleus": "197Au"}, "method": {"name": "r²SCAN", "program": "dft", "known_error": "Those of linear gold(I) were 11 to 38% too small, and those of square-planar gold(III) up to 1.9 mm/s off, most of all where the measured one is near zero."}, "notes": ["Spin–orbit coupling is left out, which can move the gradients at and beside Ir and Au. In our tests it moved some heavy elements' by next to nothing, and Bi's in Bi₂Se₃ by over half.", "Where the asymmetry is near 1, the signs and Vzz's axis say little.", "The line was fitted to shifts from −1.47 to +2.45 mm/s, so one outside that range may be further off."], "structure": {"cell": {"a": 8.825, "b": 12.912, "c": 5.914, "beta": 105.62}, "sites": [["Ca", "2a", 0, 0, 0], ["Ca", "2a", 0.2536, 0, 0.5888], ["Ca", "4b", 0.1218, 0.2684, 0.7876], ["Ca", "4b", 0.325, 0.3642, 0.3718], ["Ca", "4b", 0.424, 0.1366, 0.1936], ["Ir", "4b", 0.127, 0.1852, 0.2927], ["Au", "2a", 0.6224, 0, 0.9456]], "relaxed_in": "r²SCAN", "starting_structure": "a calculated one from the Alexandria database"}, "values": {"sites": {"Au": {"isomer_shift_mm_per_s": null, "quadrupole_splitting_mm_per_s": 1.27, "Vzz_1e21_V_per_m2": 10.4, "asymmetry": 0.98}}}, "ground_state": {"method": "r²SCAN", "program": "dft", "energy_above_hull_meV_per_atom": 56, "magnetic_order": "none"}, "notes_on_the_results": {"notes": ["The parameters are for atoms at rest. Velocities are for the γ ray of 77.3 keV. The splitting has the sign of eQVzz, for the ground level's tabulated quadrupole moment Q of +547 mb (Stone, IAEA, INDC(NDS)-0833, 2021).", "At Au the isomer shift comes out as +6.70 mm/s.", "At Au the asymmetry is so near 1 that the quadrupole splitting and Vzz have no sign.", "By Löwdin's projections in the DFT code, Au's d orbitals hold 9.71 electrons, and dxy + dx²−y² − (dxz + dyz)/2 − dz² is +0.01, with z along the axis of Vzz. These counts move charge from anions to cations, so they compare only between sites with like neighbours, and to about 0.03 electron. A positive imbalance makes Vzz more positive, but uneven p orbitals, which aren't counted, often outweigh it.", "The isomer shift is against a source in Pt, from the density at the nucleus by a straight line that is fitted to the measured shifts of 12 sites. It misses those by nearly a fifth of their range, so the shift isn't given as a value."]}, "run_times": {"this_property": ["r²SCAN single point with electric field gradients (11 atoms, 640 k-points): 3.7 min on 4 vCPUs (Intel Xeon).", "r²SCAN single point with electric field gradients on a coarser k-mesh as a check (11 atoms, 324 k-points): 71 s on 4 vCPUs (Intel Xeon).", "r²SCAN single point (11 atoms, 324 k-points): 35 s on 16 vCPUs (AMD EPYC).", "Together these used 29 vCPU-minutes."]}}